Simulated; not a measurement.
{"formula": "Ca2Pd6Ge", "space_group": "C2/m", "property": "optical response and colour of a metal", "method": {"name": "r²SCAN", "program": "dft", "known_error": "In our tests on 21 metals, its reflectance near 633 nm missed the measured one by 4 percentage points in the median, but by 19 to 28 in copper, TiN and AuAl₂, and in an earlier test by 38 in VN."}, "notes": ["The spectrum is that of independent particles, without local fields or spin–orbit coupling. The free electrons' damping isn't calculated, but taken as 0.1 eV. The transitions between bands are smeared by 0.1 eV, and their lifetimes, which would smooth peaks and dips, are left out.", "A reflectance is a flat surface's at normal incidence, and the colour is that of its mirror reflection in daylight. They and ε are means over polarisations. The film is free-standing and has that mean ε, and the sunlight is AM1.5G. The sphere is far smaller than the wavelength, and a value for a range is a mean over photon energy.", "The lowest plasmon is taken as the first energy at which ε₁ rises through zero with an ε₂ under 2, or under 5 if that zero is sharp."], "structure": {"cell": {"a": 9.801, "b": 5.653, "c": 6.058, "beta": 105.15}, "sites": [["Ca", "4i", 0.3588, 0, 0.1614], ["Pd", "4i", 0.1181, 0, 0.692], ["Pd", "8j", 0.1365, 0.2569, 0.3105], ["Ge", "2a", 0, 0, 0]], "relaxed_in": "r²SCAN", "starting_structure": "a calculated one from the Alexandria database"}, "values": {"unscreened_plasma_energy_of_free_electrons_eV": 3.63, "least_unscreened_plasma_energy_over_polarisations_eV": 3.26, "polarisation_of_plasmon_and_onset": "in the direction in which the crystal conducts best", "lowest_plasmon_eV": null, "interband_onset_eV": null, "reflectance_percent": {"450 nm": 51, "550 nm": 54, "633 nm": 57, "650 nm": 58}, "permittivity_at_633_nm": {"ε1": -5.0, "ε2": 16}, "interband_ε2": {"0.5 eV": 71, "0.75 eV": 60, "1 eV": 38, "1.25 eV": 31, "1.5 eV": 23, "2 eV": 16, "3 eV": 9.9, "5 eV": 5.4}, "plasmonic_quality_−ε1/ε2_at_633_nm": 0.31, "colour_CIELAB": {"L*": 79, "a*": 1, "b*": 3, "C*": 3}, "sunlight_absorbed_by_an_opaque_piece_percent": 39, "daylight_through_a_10_nm_film_percent": 29, "width_of_hyperbolic_range_eV": 0.0, "absorption_of_a_small_sphere_in_water_um2_per_um3": {"400 to 700 nm": 21, "700 to 1350 nm": 5.1}, "mean_interband_ε2_from_800_to_2500_nm": 44}, "ground_state": {"method": "r²SCAN", "program": "dft", "energy_above_hull_meV_per_atom": 34, "magnetic_order": "none"}, "notes_on_the_results": {"notes": ["The free electrons' plasma energy is 3.63 eV (4.3 at 35° from a, 3.3 at 20° from c and 3.3 along b). The plasmon is given for light polarised in the direction in which the crystal conducts best. That polarisation's ε₁ first rises through zero at 7.36 eV, but with an ε₂ of 2.4 that is too damped to count as a plasmon. With such a loss a zero counts only if its width is under a fifth of its energy, and this one's width is 3.35 eV. That polarisation has no plasmon up to 24 eV.", "Up to 8 eV, the mean ε₂ of the transitions between bands has a local peak of 76 at 0.6 eV. For light polarised in the direction in which the crystal conducts best, the ε₂ of the transitions between bands is already over 1 at 0.3 eV, the lowest energy that is looked at, so no onset is given.", "At 633 nm, depending on the polarisation, the reflectance runs from 56 to 60%, a contrast of 4 points.", "The absorption of a small sphere of it in water has no strong, clear peak between 0.5 and 5 eV, but rises to 81 μm² per μm³ by 5 eV. The sphere's plasmon needs ε₁ near −3.5 and a small ε₂.", "From 0.3 eV, the lowest energy that is looked at, to 1.25 eV, ε₁ is negative for one polarisation and positive for another, and that is the widest of several such stretches. But to count as hyperbolic it has to be larger in size than ε₂ in both, and no such range is 0.05 eV wide. Within that stretch it comes nearest at 0.41 eV, where ε is −56 + 75i nearly perpendicular to the bc plane and 57 + 100i at 3° from c.", "The remaining notes are on the crystal's structure and ground state.", "The crystal lies 34 meV per atom above another structure of this formula, one built by analogy with a form of Ca₂Pd₆Si, in space group R-3m."]}, "run_times": {"this_property": ["r²SCAN single point with independent-particle optics (9 atoms, 384 k-points, 161 bands, k·p interpolation between the k-points): 3.8 min on 4 vCPUs (AMD EPYC)."]}}